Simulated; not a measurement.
{"formula": "Ca3Ag(CO3)4", "space_group": "C2", "property": "electric field gradients and quadrupole couplings", "method": {"name": "r²SCAN", "program": "dft", "known_error": "In our tests on 74 crystals, none a known magnet or with a U, 83 quadrupole couplings lay typically 10% from the measured ones, but small ones can be far off, and in four salts with nearly degenerate d orbitals Fe's Mössbauer splittings were mostly 1.6 to 3 times too large."}, "notes": ["The gradients are for atoms at rest. Vzz is the tensor's principal value of largest size. A coupling is the size of eQVzz/h, for the isotope's tabulated quadrupole moment Q (Stone, IAEA, INDC(NDS)-0833, 2021). A site's number counts its element's sites in the structure's order.", "The gradients are those of the magnetic state, whose order, uneven filling of the orbitals or slight distortion can give a site a gradient or an asymmetry that the structure's symmetry forbids. Where it makes a site's atoms differ, the largest is given. An NQR line leaves out the hyperfine field of that order, which would split it.", "The remaining notes are on the crystal's structure and ground state.", "Without a U, r²SCAN can turn an insulating oxide or halide with moments into a metal.", "r²SCAN can give a metal moments that are too large, or that the real one lacks, and can choose the wrong order."], "caution": "Some of these results are doubtful; see the notes after them.", "structure": {"cell": {"a": 8.142, "b": 10.087, "c": 6.53, "beta": 109.71}, "sites": [["Ag", "2a", 0, 0, 0], ["Ca", "2a", 0, 0.4932, 0], ["Ca", "4c", 0.2382, 0.7807, 0.5257], ["C", "2b", 0, 0.0414, 0.5], ["C", "2b", 0, 0.5172, 0.5], ["C", "4c", 0.2407, 0.7509, 0.0216], ["O", "2b", 0, 0.6442, 0.5], ["O", "2b", 0, 0.9147, 0.5], ["O", "4c", 0.0593, 0.4534, 0.3699], ["O", "4c", 0.0704, 0.1049, 0.3809], ["O", "4c", 0.173, 0.8104, 0.1495], ["O", "4c", 0.1988, 0.3177, 0.1016], ["O", "4c", 0.2436, 0.6237, 0.0216]], "relaxed_in": "r²SCAN", "starting_structure": "a calculated one from the Alexandria database"}, "values": {"sites": {"Ag": {"Vzz_1e21_V_per_m2": -6.24, "asymmetry": 0.4}, "Ca1": {"Vzz_1e21_V_per_m2": 1.57, "asymmetry": 0.83, "isotope": "43Ca", "quadrupole_coupling_size_MHz": 1.55, "highest_NQR_line_MHz": 0.307}, "Ca2": {"Vzz_1e21_V_per_m2": -1.54, "asymmetry": 0.62, "isotope": "43Ca", "quadrupole_coupling_size_MHz": 1.52, "highest_NQR_line_MHz": 0.312}, "C1": {"Vzz_1e21_V_per_m2": 3.06, "asymmetry": 0.01}, "C2": {"Vzz_1e21_V_per_m2": 3.23, "asymmetry": 0.01}, "C3": {"Vzz_1e21_V_per_m2": 3.02, "asymmetry": 0.13}, "O1": {"Vzz_1e21_V_per_m2": 12.0, "asymmetry": 0.98, "isotope": "17O", "quadrupole_coupling_size_MHz": 7.4, "highest_NQR_line_MHz": 1.96}, "O2": {"Vzz_1e21_V_per_m2": 11.5, "asymmetry": 0.82, "Vzz_axis": "along b (towards a neighbouring C)", "isotope": "17O", "quadrupole_coupling_size_MHz": 7.12, "highest_NQR_line_MHz": 1.94}, "O3": {"Vzz_1e21_V_per_m2": 12.0, "asymmetry": 0.96, "Vzz_axis": "towards a neighbouring C", "isotope": "17O", "quadrupole_coupling_size_MHz": 7.43, "highest_NQR_line_MHz": 1.98}, "O4": {"Vzz_1e21_V_per_m2": 10.8, "asymmetry": 0.59, "Vzz_axis": "towards a neighbouring C", "isotope": "17O", "quadrupole_coupling_size_MHz": 6.7, "highest_NQR_line_MHz": 1.9}, "O5": {"Vzz_1e21_V_per_m2": 10.9, "asymmetry": 0.5, "Vzz_axis": "towards a neighbouring C", "isotope": "17O", "quadrupole_coupling_size_MHz": 6.74, "highest_NQR_line_MHz": 1.93}, "O6": {"Vzz_1e21_V_per_m2": 11.5, "asymmetry": 0.93, "Vzz_axis": "towards a neighbouring C", "isotope": "17O", "quadrupole_coupling_size_MHz": 7.14, "highest_NQR_line_MHz": 1.91}, "O7": {"Vzz_1e21_V_per_m2": 10.9, "asymmetry": 0.54, "Vzz_axis": "towards a neighbouring C", "isotope": "17O", "quadrupole_coupling_size_MHz": 6.72, "highest_NQR_line_MHz": 1.92}}}, "ground_state": {"method": "r²SCAN", "program": "dft", "energy_above_hull_meV_per_atom": 43, "magnetic_order": "ferromagnetic"}, "notes_on_the_results": {"notes": ["By Löwdin's projections, O1's p orbital along the axis of Vzz holds 1.43 electrons, and the two across it 1.73 each on average; O3's p orbital along the axis of Vzz holds 1.43 electrons, and the two across it 1.73 each on average; O6's p orbital along the axis of Vzz holds 1.44 electrons, and the two across it 1.72 each on average. These counts move charge from anions to cations, so they compare only between sites with like neighbours, and to about 0.03 electron. In our tests such counts followed large changes of a gradient, but not always those of about 10%.", "At Ag, Ca1, Ca2, C1, C2 and C3, a coarser mesh of k-points may change the gradient by up to a quarter, or by 0.04 × 10²¹ V/m² where it is small.", "Where the asymmetry is near 1, Vzz's sign and axis say little.", "The remaining notes are on the crystal's structure and ground state.", "The crystal's relaxation began in space group R32 with 20 atoms in the primitive cell, and didn't keep that symmetry."]}, "run_times": {"this_property": ["r²SCAN single point with electric field gradients, 2 runs (20 atoms, spin-polarised): 87 s (384 k-points) and 3.0 min (768 k-points) on 16 vCPUs.", "r²SCAN single point (20 atoms, 384 k-points, spin-polarised): 1.8 min on 16 vCPUs (AMD EPYC).", "Together these used 99 vCPU-minutes."]}}